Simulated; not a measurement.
{"formula": "Ga3AlO6", "space_group": "R-3", "property": "point defect", "of": {"defect": "interstitial H"}, "method": {"name": "r²SCAN supercell at one k-point, searched from several starting structures in PBEsol, corrected for its size, and set against HSE06's band edges, with the energies of the states that are stable or nearly so from a larger supercell of 220 atoms", "program": "VASP 6.6.1, with our DFT code for the band edges and the permittivity, and pydefect 0.10.1 for the correction", "known_error": "Hydrogen's levels were 0.07 eV from measured ones on average in eight semiconductors, though in wide gaps it came out deep where a shallow state is also seen; formation energies were 0.5 eV off for Schottky and Frenkel pairs, nearly all in halides, and a like calculation of neutral oxygen vacancies was 0.8 eV off; those tests had no larger supercell."}, "notes": ["Charges from +1 to −1 were calculated, in a supercell of 80 atoms whose images lie 9.9 Å apart. There, at one mean-value k-point, away from Γ, VASP relaxed 20 defect structures with PBEsol, and then, with r²SCAN, the best at each charge that the defect held. A relaxation stops, often at its first step in the second functional, once it is predicted to gain under 4 meV more in the first or 8 meV in the second, and that gain is counted. One that runs out of steps may have up to 50 meV left. The size correction (after Kumagai and Oba) uses a static permittivity of 11.5 to 16.3 by axis.", "Only its likeliest places were calculated, so a lower one may have been missed. Only the nearest neighbours are listed, so longer bonds may be left out. HSE06 often makes so wide a gap too narrow, by a few tenths of an eV or, in the widest, by over 2 eV, so levels may lie further from one edge or both than is given, and one just inside the true gap may be missed. The edges' error also passes into the formation energies of charged states, and of those with a shallow or localised carrier.", "The remaining notes are on the crystal's structure and ground state.", "The gap in r²SCAN is typically 20 to 30% too narrow, by our tests."], "values": {"host_band_gap_eV": 5.28, "stable_charges": [1, -1], "transition_levels": [{"charges": "+1/-1", "above_valence_band_eV": 4.89, "below_conduction_band_eV": 0.39}], "formation_energy_with_fermi_level_at_valence_band_top_eV": {"+1": -1.92, "-1": 7.86}, "formation_energy_with_fermi_level_in_mid_gap_eV": 0.72, "growth_for_these_energies": {"favours_the_defect": "most", "chemical_potentials_from_elements_at_0_K_eV": {"H": -0.71}, "in_equilibrium_with": ["H₂ gas at 1000 K and 1 bar"]}}, "structure": {"cell": {"a": 4.929, "c": 26.675}, "sites": [["Ga", "6c", 0, 0, 0.0737], ["Ga", "6c", 0, 0, 0.1784], ["Ga", "6c", 0, 0, 0.3213], ["Al", "6c", 0, 0, 0.4258], ["O", "18f", 0.001, 0.2994, 0.3759], ["O", "18f", 0.0109, 0.6955, 0.1246]], "relaxed_in": "r²SCAN", "starting_structure": "an ordered model of a disordered alloy, made by putting other elements into a structure from the Materials Project or the Crystallography Open Database and relaxing it with the learned potential PET-OMat"}, "ground_state": {"method": "r²SCAN", "program": "our DFT code", "energy_above_hull_meV_per_atom": 21, "magnetic_order": "none"}, "notes_on_the_results": {"notes": ["Aligned by the mean electrostatic potential, HSE06's valence-band top lies 0.82 eV below r²SCAN's, and its conduction-band bottom 0.25 eV above r²SCAN's, whose gap is 4.21 eV with the supercell's settings. Unless it is said below, a deep level stays put while those edges move, so its depth changes by that edge's shift.", "With r²SCAN, VASP also relaxed the states that are stable or nearly so in a larger supercell, of 220 atoms whose images lie 13.0 Å apart, and corrected them likewise. That changed their energies by +0.02 eV at +1, −0.01 eV at 0 and −0.01 eV at −1. The results include those changes, while the structures and any other state's energy are the first cell's. Counting from the valence-band top, the first cell alone gave (+1/−1) at 4.91 eV.", "The level (+1/−1) takes more than one electron at once (negative U), and there the charge 0 lies 0.37 eV higher by a hydrogen-like estimate.", "At a charge of +1, it has 1 O at 1.00 Å. At a charge of −1, it has 2 Ga at 1.71 Å.", "H₂ is taken as no richer than at 1000 K and 1 bar, and all else is at 0 K. Steam and hydrogen's other gaseous compounds are counted only as solids at 0 K, so in a crystal that hydrogen reduces easily the true formation energy is higher. With the Fermi level less than 1.92 eV above the valence-band top its energy is below zero, so it would form until it had pushed the Fermi level back."]}, "run_times": {"this_property": ["Our DFT code, r²SCAN single point (20 atoms, 50 k-points): 4 s on 4 vCPUs (AMD EPYC).", "Our DFT code, HSE06 single point with band energies (20 atoms, 32 k-points, bands at 2 k-points): 32 s on 16 vCPUs (AMD EPYC).", "Our DFT code, r²SCAN single point with band energies (20 atoms, 108 k-points, bands at 4 k-points): 10 s on 4 vCPUs (AMD EPYC).", "Our DFT code, r²SCAN DFPT Γ-point phonons, permittivity and Born charges with their ground state (20 atoms, 50 k-points, further k-points of its own for the field's response): 22 s on 16 vCPUs (AMD EPYC).", "pydefect, finite-size charge corrections, 25 runs: 2 to 3 s each on 4 vCPUs, summing to 57 s.", "Its runs, timed or not, include those on the perfect crystal, and any on an element, but not those behind its hull of competing phases."]}}